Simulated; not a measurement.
{"formula": "Se", "space_group": "C222_1", "property": "band gap", "method": {"name": "HSE06, without phonons or spin–orbit coupling, but for the values that name the coupling", "program": "dft", "known_error": "In our tests on 150 semiconductors to which it gave 1 to 4 eV, HSE06 missed the measured gap by 0.3 eV on average, and was up to about 1 eV too narrow in ionic ones."}, "notes": ["HSE06's band edges were sought on its k-mesh, at points where the ground state's bands lie at or near their edges, and where its own levels pointed to a narrower gap. So a place that symmetry doesn't fix is usually taken from those bands, and is only rough.", "In our tests on 16 gaps under 4 eV, HSE06 with the coupling was 0.2 eV narrower than measured on average, and it can be 1 eV narrower in an ionic crystal.", "Coordinates of k are in the reciprocal axes of the conventional cell."], "caution": "The crystal's structure or ground state is in some doubt; see the notes after the results.", "values": {"band_gap_eV": 2.09, "gap_type": "indirect", "valence_top_at": "near k = (0, 1, 0.44)", "conduction_bottom_at": "near k = (0.43, 0.43, 0)", "least_direct_gap_eV": 2.27, "least_direct_gap_at": "near k = (0.44, 0.01, 0.12)", "band_gap_with_spin_orbit_eV": 1.99}, "measured": ["Measured on Se (P3121): band gap 1.8 eV (0 K).", "Measured on Se (trigonal): band gap 1.8 eV (300 K, direct).", "Measured on Se (hexagonal, P3121): band gap 1.74 eV (300 K, direct).", "Measured on Se (P3221): smallest direct gap 1.95 eV (at an unstated temperature)."], "structure": {"cell": {"a": 5.476, "b": 8.502, "c": 5.019}, "sites": [["Se", "8c", 0.1933, 0.1049, 0.1689]], "relaxed_in": "r²SCAN+rVV10", "starting_structure": "a calculated one from the Alexandria database"}, "ground_state": {"method": "r²SCAN+rVV10", "program": "dft", "energy_above_hull_meV_per_atom": 39, "band_gap_eV": 1.49, "magnetic_order": "none"}, "notes_on_the_results": {"notes": ["The gap with spin–orbit coupling is HSE06's, less the 0.10 eV that the coupling takes from the gap in r²SCAN on this structure.", "The remaining notes are on the crystal's structure and ground state.", "The crystal's relaxation began in space group P1 with 4 atoms in the primitive cell, and ended within 0.03 Å of the higher symmetry of space group C222_1.", "Another structure of this formula, a measured one (COD 9008579) in space group P3_221, lies 39 meV per atom below the crystal."]}, "run_times": {"this_property": ["HSE06 single point with band energies (4 atoms, 160 k-points, bands at 13 k-points): 21 s on 16 vCPUs (AMD EPYC).", "r²SCAN single point, 2 runs (4 atoms): 7 s (90 k-points) and 10 s (336 k-points) on 4 vCPUs (AMD EPYC).", "r²SCAN single point with band energies, 3 runs (4 atoms, 90 k-points): from 7 s (bands at 108 k-points) to 15 s (bands at 259 k-points) on 4 vCPUs (AMD EPYC), summing to 31 s.", "r²SCAN+SOC single point with band energies (4 atoms, 90 k-points, with a search for the band edges over many further k-points): 13 s on 16 vCPUs (AMD EPYC).", "Together these used 12 vCPU-minutes.", "Of these, the runs added for a study of the band edges with spin–orbit coupling (methods run: r²SCAN, r²SCAN+SOC) used 6.7 vCPU-minutes.", "A calculation may also rest on runs that weren't added for it."]}}